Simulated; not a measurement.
{"formula": "K2PdP2", "space_group": "Cmcm", "property": "lattice thermal conductivity", "of": {"temperature_K": 300}, "method": {"name": "the phonons' Boltzmann equation with three-phonon, four-phonon and isotope scattering, and wave-like tunnelling between branches, on forces from r²SCAN+rVV10", "program": "The DFT code, phono3py 4.13 and FourPhonon 1.3, with our own scripts for the force constants", "known_error": "In our test of r²SCAN near 300 K on 44 crystals that are bonded in three dimensions, it lay typically 13% above single crystals' measured values and 50% above polycrystals', and one in ten was off by a factor of 2."}, "notes": ["The crystal is taken as perfectly ordered, and any mixing of its elements on one kind of site, as in a solid solution, would usually lower the conductivity, and greatly if their masses differ widely.", "The conductivity is a mean over directions, for the perfect lattice as it is at 0 K, whether or not that survives to this temperature.", "The force constants were fitted to the forces in 128 randomly displaced supercells, with Born charges found by perturbation theory with r²SCAN.", "The strongest bonds set the cubic forces' share, which says little of a loosely held atom.", "The carriers' medians are weighted by the heat that each mode carries, and that of the free path needn't be the product of the other two. These medians follow whichever modes still carry the heat, so more scattering can raise them.", "Branches are counted from the lowest at each wavevector.", "The phonons' mesh has 990 wavevectors, and a listed mode's share of the heat is that of all its equivalent wavevectors together. The modes nearest Γ also stand for the longer waves that the mesh misses, so their shares, and those of the lowest frequencies, depend on the mesh.", "Tunnelling between branches is in the conductivity, and is left out of the shares of the heat and of the medians.", "An element's sites are numbered in the order in which the structure lists them.", "Wavevectors q are in the reciprocal axes of the conventional cell."], "caution": "Some of these results are doubtful; see the notes after them.", "values": {"conductivity_W_per_m_K": 1.2, "conductivity_by_axis_W_per_m_K": {"a": 1.1, "b": 0.93, "c": 1.7}, "isotopically_pure_conductivity_W_per_m_K": 1.2, "conductivity_in_100_nm_grains_W_per_m_K": 1.0, "conductivity_by_axis_within_one_100_nm_grain_W_per_m_K": {"a": 0.89, "b": 0.68, "c": 1.4}, "frequency_below_which_heat_is_carried_in_100_nm_grains_cm-1": {"50%": 46, "90%": 134}, "percent_of_heat_by_the_lowest_three_branches_in_100_nm_grains": 67, "lattice_thermal_diffusivity_mm2_per_s": 0.82, "isochoric_heat_capacity_MJ_per_m3_K": 1.5, "heat_carriers": {"median_free_path_nm": 11, "median_speed_km_per_s": 2.1, "median_lifetime_ps": 5.3, "percent_of_heat_capacity_that_carries_half_the_heat": 1.2}, "frequency_below_which_heat_is_carried_cm-1": {"50%": 40, "90%": 119}, "percent_of_heat_by_frequency_cm-1": {"0 to 25": 26, "25 to 50": 38, "50 to 75": 13, "75 to 100": 7, "100 to 125": 6, "125 to 150": 2, "150 to 175": 1, "175 to 200": 0, "200 to 225": 0, "225 to 250": 1, "over 250": 5}, "percent_of_heat_by_branch": {"1": 21, "2": 29, "3": 24, "4": 2, "5": 1, "6": 2, "7 to 30": 22}, "modes_that_carry_the_most_heat": [{"branch": 2, "at": "q = (0, 1/5, 0)", "equivalent_wavevectors": 2, "frequency_cm-1": 12, "speed_km_per_s": 2.5, "lifetime_ps": 120, "percent_of_heat": 3.5}, {"branch": 2, "at": "q = (0, 0, 1/11)", "equivalent_wavevectors": 2, "frequency_cm-1": 14, "speed_km_per_s": 2.6, "lifetime_ps": 70, "percent_of_heat": 2.5}, {"branch": 3, "at": "q = (1/9, 0, 0)", "equivalent_wavevectors": 2, "frequency_cm-1": 22, "speed_km_per_s": 3.6, "lifetime_ps": 30, "percent_of_heat": 2.5}, {"branch": 3, "at": "q = (0, 1/5, 1/11)", "equivalent_wavevectors": 4, "frequency_cm-1": 30, "speed_km_per_s": 4.1, "lifetime_ps": 14, "percent_of_heat": 2.0}, {"branch": 3, "at": "q = (0, 1/5, 0)", "equivalent_wavevectors": 2, "frequency_cm-1": 17, "speed_km_per_s": 3.4, "lifetime_ps": 33, "percent_of_heat": 1.8}, {"branch": 3, "at": "q = (1/9, 1/5, 0)", "equivalent_wavevectors": 4, "frequency_cm-1": 30, "speed_km_per_s": 3.6, "lifetime_ps": 13, "percent_of_heat": 1.7}, {"branch": 2, "at": "q = (1/9, 1/5, 1/11)", "equivalent_wavevectors": 8, "frequency_cm-1": 24, "speed_km_per_s": 2.5, "lifetime_ps": 16, "percent_of_heat": 1.7}, {"branch": 3, "at": "q = (1/9, 1/5, 1/11)", "equivalent_wavevectors": 8, "frequency_cm-1": 34, "speed_km_per_s": 3.4, "lifetime_ps": 8.3, "percent_of_heat": 1.6}], "heat_capacity_weighted_anharmonic_linewidth_percent_of_frequency": 3.4, "cubic_forces_at_classical_thermal_displacements_percent_of_harmonic": 22, "four_phonon_percent_of_heat_carrying_phonons_scattering": 13, "tunnelling_percent_of_conductivity": 10}, "structure": {"cell": {"a": 6.281, "b": 14.015, "c": 5.838}, "sites": [["K", "4c", 0, 0.2098, 0.25], ["K", "4c", 0, 0.5797, 0.25], ["Pd", "4a", 0, 0, 0], ["P", "8g", 0.1726, 0.8876, 0.25]], "relaxed_in": "r²SCAN+rVV10", "starting_structure": "a calculated one from the Materials Project"}, "ground_state": {"method": "r²SCAN+rVV10", "program": "dft", "energy_above_hull_meV_per_atom": 0, "magnetic_order": "none"}, "notes_on_the_results": {"notes": ["The conductivity would be 29% higher without four-phonon scattering, and unchanged in the relaxation-time approximation. The rise without four-phonon scattering is more than those collisions' share suggests, partly since it rests on modes with little other scattering, which are sampled coarsely.", "Our own correction for the longest sound waves, which phono3py's mesh samples poorly, gives 10% of the conductivity.", "The grains' walls are taken to scatter every phonon. The conductivity in grains includes 0.13 W/(m K) of tunnelling, which was calculated again with the walls' scattering added to the modes' widths. The values by axis within one grain include tunnelling.", "Tunnelling isn't calculated again for the mean values without four-phonon scattering and with one isotope of each element, but is held at 0.13 W/(m K).", "By the fitted force constants, the lowest optical mode at Γ is 66 cm⁻¹, moving the atoms mostly along a, with 90% of its kinetic energy on Pd; and the lowest mode of the waves that double the cell, at q = (1/2, 1/2, 0), is 38 cm⁻¹, moving the atoms mostly along c, with 54% of its kinetic energy on Pd, 29% on P and 17% on K (16% on K1). Under 40 cm⁻¹ the fit can be off by tens of cm⁻¹, and can hide a weak instability. A mode can be low because its atoms are heavy, so these shares needn't show which atom is held most loosely.", "A separate calculation of its harmonic spectrum, by frozen waves, found no imaginary mode at its own wavevectors.", "The remaining notes are on the crystal's structure and ground state.", "At its size, the gap in r²SCAN+rVV10 is typically 20 to 40% too narrow, by our tests, and can be under half the real one."]}, "run_times": {"this_property": ["Drawing of randomly displaced supercells: 1 s on 4 vCPUs (AMD EPYC).", "r²SCAN+rVV10 single point, 132 runs: from 6 s (30 atoms, 9 k-points) to 19 s (50 atoms, 9 k-points) on 16 vCPUs (AMD EPYC), summing to 25 min.", "r²SCAN DFPT permittivity and Born charges with their ground state (10 atoms, 96 k-points, 252-point k-mesh for the density and further k-points of its own for the field's response): 37 s on 16 vCPUs (AMD EPYC).", "phono3py and FourPhonon, phonon Boltzmann transport with three-phonon scattering and randomly sampled four-phonon processes, after a fit of force constants to given forces (10 atoms, 990 three-phonon q-points): 3.9 min on 16 vCPUs (AMD EPYC).", "Together these used 8.0 vCPU-hours."]}}